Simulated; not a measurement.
{"formula": "YbSiN2", "space_group": "P2_1/c", "property": "refractive index and optical absorption", "method": {"name": "r²SCAN with spin–orbit coupling, by independent particles, with the shift that would give HSE06's gap without the coupling, and without excitons, local fields or phonons", "program": "dft", "known_error": "We have no test on compounds of ytterbium, and in our tests on 54 other crystals with direct gaps over 1.2 eV, it missed the refractive index measured below the gap by 3% on average."}, "notes": ["Each transition is smeared by 0.1 eV, which limits how well an onset is placed.", "HSE06 puts ytterbium's filled 4f levels too high, so a gap that starts from them is too narrow, and far too narrow with the coupling.", "The remaining notes are on the crystal's structure and ground state.", "r²SCAN binds trivalent Yb too weakly, by about 0.6 eV for each Yb atom beyond its usual error, and divalent YbCl₂ by 0.4, in our tests against measurement.", "r²SCAN puts ytterbium's filled 4f states too high, so the real gap may be much wider than r²SCAN's.", "With spin–orbit coupling a gap in r²SCAN is usually too narrow, so it needn't be nearer the real one than the gap without."], "caution": "Some of these results are doubtful; see the notes after them.", "values": {"refractive_index_at_long_wavelengths": 2.44, "electronic_permittivity": 5.97, "refractive_index_at_589_nm": 2.74, "refractive_index_at_589_nm_by_polarisation": {"at 14° from c": 2.7, "along b": 2.7, "at 35° from a": 2.81}, "birefringence_at_long_wavelengths": 0.06, "birefringence_at_589_nm": 0.107, "abbe_number": null, "onset_of_direct_absorption_at_1_per_μm_eV": 2.44, "onset_above_band_gap_eV": 0.07, "onset_of_direct_absorption_at_10_per_μm_eV": 2.61, "direct_absorption_at_589_nm_per_μm": 0, "efficiency_of_an_ideal_solar_cell_0.5_μm_thick_by_direct_absorption_percent": 13.6}, "structure": {"cell": {"a": 5.567, "b": 7.211, "c": 5.359, "beta": 111.35}, "sites": [["Yb", "4e", 0.1548, 0.0922, 0.3204], ["Si", "4e", 0.4007, 0.6425, 0.404], ["N", "4e", 0.2712, 0.0782, 0.9338], ["N", "4e", 0.308, 0.6831, 0.0659]], "relaxed_in": "r²SCAN", "starting_structure": "a guess, made by putting other elements into another crystal's structure, and relaxing or resizing it with learned potentials"}, "ground_state": {"method": "r²SCAN", "program": "dft", "energy_above_hull_meV_per_atom": 86, "magnetic_order": "none"}, "notes_on_the_results": {"notes": ["The shift to HSE06's gap, of 1.85 eV, is probably set by d or f levels. It would then be false for the other transitions, and this spectrum far from the real one.", "Every transition is moved up by 1.85 eV, which without the coupling would make the least direct gap 2.77 eV, as in HSE06. The coupling narrows r²SCAN's least direct gap by 0.39 eV, to 0.53 eV, which the shift makes 2.38 eV. It narrows r²SCAN's band gap by 0.39 eV, and the same change turns the 2.76 eV in HSE06 into 2.37 eV.", "The polarisations' onsets lie close together: their spread, from where one reaches 1 per μm to where all do, is 0.02 eV.", "Up to 9 eV, the mean ε₂, smoothed by 0.1 eV, has a peak of 6.5 at 3.0 eV.", "The mean index rises by 0.6192 from 656 to 486 nm, for an Abbe number of 2.8, which doesn't count, since the crystal absorbs at or near those wavelengths.", "Sunlight (AM1.5G) offers 8.0 mA/cm² above the band gap of 2.37 eV, of which a film 500 nm thick on a mirror, with no reflection at its front, absorbs 7.2. With only the radiative loss of a perfect absorber with that gap, a film's efficiency would be 13.6%. That is as uncertain as the absorption near the edge.", "Without the coupling, by the same functional and shift, absorption would reach 1 per μm at 2.88 eV, which is 0.12 eV above its band gap of 2.76 eV; the index at 589 nm would be 2.50; the Abbe number would be 8.2; a film's efficiency would be 6.1%.", "The shift exceeds the unshifted direct gap with the coupling, so the strength of the absorption near the edge is uncertain. r²SCAN misplaces the f levels of Yb, so the transitions from or to them are unreliable.", "HSE06's own gap with the coupling is 2.20 eV, where this spectrum takes 2.37."]}, "run_times": {"this_property": ["r²SCAN single point (16 atoms, 48 k-points): 10 s on 4 vCPUs (Intel Xeon).", "HSE06 single point with band energies (16 atoms, 90 k-points, bands at 12 k-points): 3.9 min on 16 vCPUs (Intel Xeon).", "r²SCAN+SOC single point with band energies (16 atoms, 72 k-points, with a search for the band edges over many further k-points): 20 s on 16 vCPUs (Intel Xeon).", "r²SCAN+SOC single point with independent-particle optics (16 atoms, 224 k-points, 1,792-point k-mesh for the optics, 130 empty bands): 39 min on 32 vCPUs (Intel Xeon).", "r²SCAN single point with independent-particle optics (16 atoms, 224 k-points, 1,792-point k-mesh for the optics, 141 bands): 74 s on 16 vCPUs (Intel Xeon).", "r²SCAN single point with independent-particle optics (16 atoms, 160 k-points, 40-point k-mesh for the optics, 141 bands, k·p interpolation between the k-points): 1.7 min on 4 vCPUs (Intel Xeon).", "Together these used 22 vCPU-hours."]}}